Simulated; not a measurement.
{"formula": "PtAlTe4", "space_group": "C2/m", "property": "Bader charges", "method": {"name": "r²SCAN+rVV10, with Bader's analysis of the density", "program": "our DFT code", "known_error": "In our tests on over 100 crystals, our DFT code's and VASP's mean charges of an element differed by 0.01 e in the median, and by about 0.3 e at most, in perchlorates, where our DFT code's match a calculation with all the electrons."}, "notes": ["Sites are numbered by element in the order of the structure's list, and are given only where an element's atoms differ by 0.05 e or more.", "A Bader charge is not an oxidation state: in a salt it's usually smaller, and in an alloy it also counts how the atoms share the space.", "Our own script averages the atoms' charges, and gives any maximum of the density on a bond between two like atoms of a non-metal or metalloid to those atoms.", "Electrons between the atoms, as in an electride, count as an atom's unless the density has a maximum there.", "The values leave out spin–orbit coupling."], "values": {"mean_charges_e": {"Pt": -0.4, "Al": 1.89, "Te": -0.37}, "charges_of_unlike_sites_e": {"Te1": -0.55, "Te2": -0.2}, "mean_basin_volumes_Å3": {"Pt": 20.8, "Al": 7.6, "Te": 32.1}}, "structure": {"cell": {"a": 13.124, "b": 4.047, "c": 6.921, "beta": 121.4}, "sites": [["Pt", "2a", 0, 0, 0], ["Al", "2d", 0, 0.5, 0.5], ["Te", "4i", 0.1316, 0, 0.4565], ["Te", "4i", 0.3732, 0, 0.0332]], "relaxed_in": "r²SCAN+rVV10", "starting_structure": "a calculated one from the Alexandria database"}, "ground_state": {"method": "r²SCAN+rVV10", "program": "our DFT code", "energy_above_hull_meV_per_atom": 49, "magnetic_order": "none"}, "run_times": {"this_property": ["Our DFT code, r²SCAN+rVV10 single point with Bader charges (6 atoms, 560 k-points): 21 s on 16 vCPUs (AMD EPYC)."]}}